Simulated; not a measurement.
{"formula": "CaTi(SO4)3", "space_group": "R3c", "property": "spin–orbit splittings at the band edges", "method": {"name": "r²SCAN with spin–orbit coupling", "program": "dft", "known_error": "In our tests on 11 semiconductors with no atom heavier than tellurium, r²SCAN's split-off energies were typically 5% under the measured ones (in Carrier and Wei, arXiv:cond-mat/0403409), while its gaps are usually too narrow, and its spin splittings have had only one test against measurement (Sakano et al., arXiv:1205.3005)."}, "notes": ["The bands, and so the gap, were made self-consistent with spin–orbit coupling, with no atom moved.", "The remaining notes are on the crystal's structure and ground state.", "The gap in r²SCAN is typically 20 to 30% too narrow, by our tests."], "values": {"r²SCAN_gap_without_the_coupling_eV": 2.82, "r²SCAN_gap_with_the_coupling_eV": 2.81, "valence_top_at": "Γ", "conduction_bottom_at": "Γ", "valence_spin_splitting_meV": 0, "valence_spin_splitting_coefficient_α_eV_Å": "under 0.05", "conduction_spin_splitting_meV": 0, "conduction_spin_splitting_coefficient_α_eV_Å": "under 0.05"}, "structure": {"cell": {"a": 8.645, "c": 23.01}, "sites": [["Ca", "6a", 0, 0, -0.0001], ["Ti", "6a", 0, 0, 0.2135], ["S", "18b", 0.0842, 0.3671, 0.282], ["O", "18b", 0.0292, 0.207, 0.5674], ["O", "18b", 0.0299, 0.2696, 0.9712], ["O", "18b", 0.1026, 0.21, 0.2629], ["O", "18b", 0.2201, 0.4518, 0.3302]], "relaxed_in": "r²SCAN", "starting_structure": "a calculated one from the Materials Project"}, "ground_state": {"method": "r²SCAN", "program": "dft", "energy_above_hull_meV_per_atom": 0, "magnetic_order": "none"}, "notes_on_the_results": {"notes": ["Without the coupling, neither edge is a threefold level that lies clear of the other bands, so no split-off energy is given.", "Spins at the valence edge: the band's two branches lie within 1 meV of each other. Near Γ they have no splitting that is linear in k, or one with a coefficient under 0.05 eV Å. The fit gives about 0.005, which is too small to be resolved here.", "Spins at the conduction edge: the band's two branches lie within 1 meV of each other. Near Γ they have no splitting that is linear in k, or one with a coefficient under 0.05 eV Å."]}, "run_times": {"this_property": ["r²SCAN+SOC single point with band energies (34 atoms, 25 k-points, with a search for the band edges over many further k-points): 82 s on 16 vCPUs (AMD EPYC)."]}}